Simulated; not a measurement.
{"material": "amorphous Ge₄₈Se₃₂S₂₀", "nominal_atomic_percent": {"Ge": 48.0, "S": 20.0, "Se": 32.0}, "how_its_cells_were_made": "A learned potential (a NEP) cooled 6 melts of about 100 atoms (starting temperature 1200 K) at 0.7 K/ps, under 0.3 GPa, and another, PET-MAD, annealed them. VASP, in r²SCAN+rVV10 without spin, then relaxed each glass's atoms and volume at 0 K. The melts were cooled under a load, which was chosen to bring six trial glasses near their measured densities. So fast a quench leaves more disorder than a real glass has, and the composition may really crystallise or unmix.", "cell": "Number 5 of 6. One cell's values scatter about the glass's.", "atoms_in_the_cell": {"Ge": 48, "S": 20, "Se": 32}, "structure": {"method": "A learned potential's quench, last relaxed in r²SCAN+rVV10 by our DFT code.", "cubic_cell_side_angstrom": 13.687, "positions_angstrom": {"Ge": [[5.39, 0.21, 11.5], [0.2, 4.78, 8.43], [11.09, 4.26, 10.74], [7.65, 3.89, 7.29], [7.42, 7.86, 1.8], [8.2, 3.44, 4.96], [1.04, 2.96, 5.66], [10.84, 1.49, 4.93], [5.27, 4.42, 10.02], [7.71, 1.6, 3.34], [3.59, 8.53, 1.8], [13.43, 7.13, 9.07], [10.0, 12.52, 10.35], [13.05, 8.71, 7.0], [2.14, 7.8, 8.92], [3.03, 1.06, 8.81], [6.44, 4.68, 1.75], [4.41, 6.64, 9.11], [2.41, 5.12, 0.29], [9.72, 0.85, 7.1], [5.75, 10.45, 4.26], [8.45, 10.21, 1.93], [6.32, 7.18, 12.02], [13.14, 7.18, 11.69], [13.54, 3.41, 13.55], [10.98, 10.82, 0.16], [2.89, 4.8, 3.84], [8.12, 11.32, 6.89], [2.43, 10.79, 5.84], [13.17, 1.38, 9.4], [10.2, 4.28, 1.86], [4.67, 11.24, 0.62], [11.96, 8.53, 13.52], [0.51, 12.68, 1.75], [5.04, 5.02, 5.39], [10.55, 8.73, 7.07], [0.22, 13.29, 6.66], [0.99, 11.37, 8.85], [3.12, 0.4, 0.33], [2.96, 3.47, 9.38], [1.61, 6.94, 4.79], [10.62, 0.88, 13.46], [5.21, 0.98, 3.53], [7.76, 6.25, 8.25], [13.51, 7.18, 1.65], [10.01, 9.4, 9.36], [8.74, 6.64, 11.94], [8.12, 0.01, 0.26]], "S": [[6.11, 8.62, 0.01], [11.43, 10.62, 10.54], [8.69, 11.29, 13.49], [7.79, 13.48, 6.54], [3.77, 1.64, 12.28], [7.24, 11.7, 3.2], [6.22, 10.25, 6.44], [5.41, 8.39, 3.48], [3.76, 6.14, 2.01], [0.86, 3.61, 10.34], [1.55, 1.14, 1.67], [2.28, 4.54, 7.42], [9.92, 10.58, 5.88], [12.18, 5.24, 12.68], [10.02, 7.29, 10.22], [7.5, 0.83, 11.87], [5.11, 13.57, 1.24], [0.43, 11.45, 5.22], [7.08, 5.24, 4.12], [8.17, 2.99, 1.54]], "Se": [[3.68, 11.57, 3.98], [11.23, 13.11, 8.22], [3.27, 11.54, 7.86], [5.59, 8.45, 10.17], [5.33, 0.47, 9.14], [8.85, 4.3, 11.78], [9.68, 0.22, 3.33], [5.44, 3.01, 6.68], [10.76, 10.48, 2.54], [9.74, 7.52, 0.24], [13.05, 6.69, 5.59], [12.34, 12.8, 13.34], [13.1, 0.89, 4.56], [4.99, 5.23, 12.36], [11.43, 1.84, 11.33], [5.64, 6.85, 6.96], [8.99, 2.47, 8.66], [0.49, 4.67, 2.05], [2.47, 0.96, 6.42], [2.73, 8.44, 6.4], [11.75, 2.36, 1.35], [1.51, 13.5, 10.24], [1.42, 7.39, 13.28], [4.64, 3.06, 2.37], [1.35, 8.67, 3.11], [1.83, 9.59, 10.44], [9.3, 6.84, 6.4], [12.71, 3.12, 7.2], [10.56, 3.88, 4.43], [5.13, 11.6, 11.88], [2.19, 11.91, 13.6], [8.08, 10.94, 9.31]]}}, "density": {"method": "The volume that VASP's r²SCAN+rVV10 gave after the learned potential's quench.", "known_error": "It was about 4% under the measured density in 32 chalcogenide glasses and films.", "g_per_cm3": 4.31}, "thermal_conductivity": {"method": "Calculated by the harmonic theory of Allen and Feldman, in r²SCAN+rVV10 without spin, by our plane-wave PAW DFT code. That relaxed the cell's atoms again at its volume, to 0.003 eV/Å, and found its force constants by perturbation theory, at 300 eV and Γ. They were interpolated to 4×4×4 wavevectors, with the long-ranged forces of the Born charges. A mode's diffusivity sums its couplings to the others by the heat flux, and we gave that sum's delta function a Gaussian's standard deviation of 0.48 meV, which is four spacings of the lower half of the modes. The modes have Bose–Einstein statistics, and the structure is frozen at every temperature. Anharmonicity, the long free paths of sound waves, any electrons' heat and a film's interfaces are left out.", "known_error": "It usually reads low, and it failed its check on changes. For about 35 chalcogenide glasses and films at room temperature, it gave a median of about 0.75 of the measured value, and 0.6 to 1.15 for eight in ten. Most bulk selenides read about 0.7, as did Ge₂Sb₂Te₅, the best-measured film, while one laboratory's films and two Te-rich glasses mostly read high. It followed the changes among bulk Ge–Ga–Se glasses, but among like tellurides it did worse than assuming none. Other temperatures are unchecked, and many such glasses soften or crystallise below 600 K.", "at_300_k_w_per_m_k": 0.209, "along_x_y_and_z_at_300_k_w_per_m_k": [0.229, 0.211, 0.187], "by_temperature_w_per_m_k": {"100 K": 0.18, "150 K": 0.196, "200 K": 0.203, "250 K": 0.207, "300 K": 0.209, "400 K": 0.211, "500 K": 0.212, "600 K": 0.213}}, "dielectric_response": {"method": "Perturbation theory in r²SCAN+rVV10 by our DFT code, on one shifted k-point, with the ions' part from the harmonic modes at Γ. One soft mode can dominate that part in a cell.", "known_error": "These weren't checked against measurements, and defect levels in a quenched cell's gap can inflate them. In 99 chalcogenide cells the electronic constant was a median 6% above that of a method in VASP, and the static one 9%. In this cell, the program warned that the k-points may be too few for this response.", "electronic_dielectric_constant": 10.3, "static_dielectric_constant": 20.1, "mean_born_charges_e": {"Ge": 2.15, "S": -2.12, "Se": -1.9}}, "run_times": ["r²SCAN+rVV10 relaxation, perturbation theory with a field and Allen–Feldman sums in our DFT code (100 atoms): 956 s on 16 vCPUs (AMD EPYC)."]}